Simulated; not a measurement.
{"formula": "SrGa2S4", "space_group": "Fddd", "property": "a calculation that gave no result", "of": "relaxed structure and ground state", "method": {"name": "r²SCAN", "program": "ABINIT 10.8.3", "in_general": "The crystal is relaxed with density functional theory in ABINIT, a plane-wave PAW code, using r²SCAN, a meta-GGA functional, with spin. DFT starts from a learned potential's guess (PET-MAD or PET-OMat) where that lies near the starting structure, and from the starting structure too where the guess goes far. A few collinear magnetic orders are tried wherever a moment survives, and the relaxation keeps the starting symmetry unless such an order lowers it. All this is at 0 K, for perfectly ordered crystals, without zero-point energy, spin–orbit coupling, a Hubbard U or long-range dispersion forces. ABINIT's PAW files are the JTH set, which was made with PBE."}, "notes": ["Its times may leave out other runs that it had begun."], "structure": {"relaxed_in": null, "starting_structure": "a calculated one from the Materials Project", "before_relaxation": {"space_group": "Fddd", "origin_choice": 2, "cell": {"a": 12.242, "b": 20.575, "c": 20.993}, "sites": [["Sr", "8a", 0.125, 0.125, 0.125], ["Sr", "8b", 0.125, 0.125, 0.625], ["Sr", "16g", 0.125, 0.125, 0.3733], ["Ga", "32h", 0.0857, 0.3034, 0.2499], ["Ga", "32h", 0.1235, 0.2628, 0.7504], ["S", "32h", 0.001, 0, 0.9179], ["S", "32h", 0.0011, 0.2503, 0.6683], ["S", "32h", 0.0061, 0.3452, 0.499], ["S", "32h", 0.0149, 0.0772, 0.751]]}}, "notes_on_the_results": {"notes": ["Our own script stopped ABINIT's run of band energies, because its log had been silent for 30 minutes. But ABINIT logs only the first k-point of such a run, so it was probably still working. That is listed as an error, though the stop was ours."]}, "run_times": {"this_calculation": ["The learned potential PET-MAD, first guess at the structure, which DFT may not use (56 atoms): 9 s on 4 vCPUs (AMD EPYC).", "ABINIT, r²SCAN single point, 2 runs (56 atoms): 27 min (4 k-points, spin-polarised, light settings) and 32 min (16 k-points) on 16 vCPUs (Intel Xeon).", "The learned potential PET-OMat, finite-difference Hessian to precondition DFT's relaxation (56 atoms): 11 s on 4 vCPUs (AMD EPYC).", "ABINIT, r²SCAN relaxation (56 atoms, 4 k-points, 3 steps): 59 min on 16 vCPUs (AMD EPYC).", "ABINIT, r²SCAN single point with band energies, unfinished, 2 runs (56 atoms): 55 min (2×2×2 k-mesh) and 64 min (16 k-points) on 16 vCPUs (Intel Xeon).", "Together these used 63 vCPU-hours."]}}